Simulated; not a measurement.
{"property": "hyperfine couplings of a paramagnetic defect, as ESR and ENDOR would see them", "host": "β-Ga₂O₃", "formula": "Ga2O3", "defect": "N on a site of O next to Zn on a site of Ga", "symbol": "N_O–Zn_Ga", "charge": 3, "spin_S": "1/2", "lies_on": "site 1 of Ga's 2 kinds (4 O at a mean 1.84 Å in the crystal) and site 1 of O's 3 kinds (3 Ga at a mean 1.91 Å in the crystal)", "method": "Every coupling is calculated by DFT, and not measured, in the plane-wave PAW program VASP 6.6.1 (a patched build), with the tensors as in Szász, Hornos, Marsman and Gali (Phys. Rev. B 88, 075202). Each is under its method's name: the screened hybrid HSE06; DD-PBE0, an unscreened hybrid with a share of 1/ε∞ = 0.265 of exact exchange (with ε∞ from r²SCAN in our DFT code); the meta-GGA r²SCAN; or the GGA PBEsol. With less exact exchange a trapped carrier tends to spread further. The cell has 170 sites, on r²SCAN's lattice from our DFT code, with the Γ point alone, a cutoff of 405 eV and the PAW files Ga_d_GW, N, O and Zn_GW. The starting structure and the spin came from an earlier search over sites, shapes and spins, in r²SCAN and HSE06 in our DFT code. HSE06 relaxed it at that spin, aiming at forces under 0.05 eV/Å. Each method was then made self-consistent at that one structure and spin, from HSE06's orbitals. The contact term includes VASP's perturbative term for the core's polarisation at N and O, which VASP finds with a GGA's potential in every method. It leaves out the frozen core's polarisation at Ga and Zn. The calculation is scalar-relativistic, with no spin–orbit coupling, and so has no g shift and no orbital term. It has no vibrations either. Nuclear spins, moments and abundances are from EasySpin's table, after Stone (IAEA INDC(NDS)-0658 and 0650). For Zn the quadrupole moment is from Stone's later table (INDC(NDS)-0833).", "lab_check": "For nuclei other than transition-metal guests' own, the method passed its check against 73 measured couplings of 45 centres: HSE06's median error in a coupling's size was 7%, with 65 within 30%. DD-PBE0's was 7%, r²SCAN's 10% and PBEsol's 19%. HSE06's median error in 16 measured quadrupole couplings' sizes was 8%, and 58 of 71 centres had the point group of their source's model. Signs weren't checked, and many of the measured values were read from abstracts or from others' tables. Another 8 measured centres have no finished calculation.", "known_error": "In tests in HSE06 on a few centres, the largest coupling of the atom with the most spin changed by up to 7% in a cell twice as large (5 centres, in SiC, AlN, Si₃N₄ and HfO₂), by up to 3% with a higher cutoff and finer grids (9 centres), and by under 1% when relaxed further (10). In the first two of those tests, weaker couplings changed by up to 11% and 6%. All of those were at the Γ point. For five more centres in smaller cells of InGaZnO₄, In₂O₃ and ZnO, three of them at a mean-value point, the higher cutoff and finer grids changed none by over 4%. In narrower gaps the spin reaches further, and the errors are larger: for Se⁺ in Si, in PBEsol, 512 sites on a mesh changed the nearest Si's coupling by about 20%, and a weaker one by over a factor of two. Each PAW file was tested on a few small radicals or free ions, against all-electron X2C in PySCF in the same functional, with the coupling's operator by our own code. Each isotope below has VASP's error in a for the worst test with s-like spin, and for the worst with pure p or d spin, whose a comes from polarisation alone, where there was such a test. Those errors are percentages of the all-electron HSE06 value, and a positive one lies on the side away from zero. With p or d spin, much of r²SCAN's and PBEsol's difference from HSE06 in a is this error in the core's treatment, so b and the atoms' spins compare the functionals more fairly. The field gradients weren't tested in that way. Quadrupole couplings of B, Zn, Ga, Ge and In may be somewhat off. Searching 61 defects again, with three times the random moves, found a lower state at 7 of their 183 stable charges (4%).", "definitions": "Couplings are for H = S·A·I, with the state's whole spin S, and include the sign of the isotope's magnetic moment. The isotropic part a is the contact term. The axial part b is half of the dipolar principal value of largest size, so an axial tensor has a + 2b along its axis and a − b across it. At g = 2, 28.0 MHz splits a line by 1 mT. Vzz is the electric field gradient's principal value of largest size, and η is |Vxx − Vyy|/|Vzz|. In the methods other than HSE06, b and Vzz are from the principal values whose axes lie nearest to HSE06's. An atom's spin is the net spin, in electrons, of all the space that is nearer to it than to any other atom, so a vacancy's is shared among its neighbours. The parts by angular momentum are those within its PAW sphere, which misses much of a diffuse orbital and can take in some of a neighbour's. Places are in Å from the defect's middle. They and the axes are in the Cartesian frame of the primitive cell below. A small v is a vacancy.", "structure_in_HSE06": {"in_words": "One Zn lies 0.38 Å from a 4-fold site of Ga, with 3 O at 1.85 to 1.92 Å and 1 N at 2.35 Å. One N lies between the sites, with 2 O at 1.36 Å. A 3-fold site of O is empty, 2.22 Å from the Zn and 1.43 Å from the N. Those two atoms are 2.35 Å apart. Of the host's other atoms, these have drawn apart: O–Ga from 1.94 to 2.80 Å and Ga–O from 1.94 to 2.82 Å.", "atoms_as_element_x_y_z_spin": ["Zn 0.79 0.00 1.21 0.02", "N -1.03 0.00 -0.28 0.66", "O -1.79 1.09 0.02 0.12", "O -1.79 -1.09 0.02 0.12", "O 1.74 -1.58 1.07 0.00", "O 1.74 1.59 1.09 0.00", "O -0.78 0.01 2.31 0.02", "Ga 0.68 1.69 -2.32 0.00", "Ga 0.68 -1.70 -2.32 0.00", "O 0.80 0.00 -3.41 0.00", "Ga -2.64 0.00 1.78 0.01", "Ga -2.66 1.51 -1.70 0.01", "Ga -2.66 -1.52 -1.70 0.01"]}, "spin_on_all_atoms_by_element": {"HSE06": {"Ga": 0.03, "N": 0.66, "O": 0.29, "Zn": 0.02}, "DD-PBE0": {"Ga": 0.03, "N": 0.66, "O": 0.29, "Zn": 0.02}, "r²SCAN": {"Ga": 0.03, "N": 0.64, "O": 0.31, "Zn": 0.02}, "PBEsol": {"Ga": 0.04, "N": 0.58, "O": 0.35, "Zn": 0.03}}, "isotopes": {"¹⁴N": {"I": "1", "γ/2π_MHz/T": 3.078, "Q_barn": 0.02044, "natural_abundance_percent": 99.632, "tests_on_radicals": {"with s-like spin": {"all_electron_a_in_HSE06_MHz": 127, "VASP's_error_percent": {"HSE06": 2, "r²SCAN": 13, "PBEsol": 5}}, "with pure p spin": {"all_electron_a_in_HSE06_MHz": 26.2, "VASP's_error_percent": {"HSE06": 6, "r²SCAN": 67, "PBEsol": 22}}, "VASP's_error_in_b_in_HSE06_percent": 3}}, "⁶⁷Zn": {"I": "5/2", "γ/2π_MHz/T": 2.669, "Q_barn": 0.122, "natural_abundance_percent": 4.1, "tests_on_radicals": {"with s-like spin": {"all_electron_a_in_HSE06_MHz": 577, "VASP's_error_percent": {"HSE06": -2, "r²SCAN": -1, "PBEsol": 0}}, "VASP's_error_in_b_in_HSE06_percent": 3}}, "⁶⁹Ga": {"I": "3/2", "γ/2π_MHz/T": 10.248, "Q_barn": 0.171, "natural_abundance_percent": 60.108, "tests_on_radicals": {"with s-like spin": {"all_electron_a_in_HSE06_MHz": 1783, "VASP's_error_percent": {"HSE06": -1, "r²SCAN": -3, "PBEsol": 0}}, "with pure p spin": {"all_electron_a_in_HSE06_MHz": -310, "VASP's_error_percent": {"HSE06": 22, "r²SCAN": 31, "PBEsol": 5}}, "VASP's_error_in_b_in_HSE06_percent": -2}}, "¹⁷O": {"I": "5/2", "γ/2π_MHz/T": -5.774, "Q_barn": -0.0256, "natural_abundance_percent": 0.038, "tests_on_radicals": {"with s-like spin": {"all_electron_a_in_HSE06_MHz": -275, "VASP's_error_percent": {"HSE06": 3, "r²SCAN": 15, "PBEsol": 6}}, "with pure p spin": {"all_electron_a_in_HSE06_MHz": -58.8, "VASP's_error_percent": {"HSE06": 5, "r²SCAN": 69, "PBEsol": 19}}, "VASP's_error_in_b_in_HSE06_percent": 2}}}, "about_the_shells": "No symmetry was imposed on the runs. The approximate point group has those of the crystal's operations that keep the nearby atoms within 0.07 Å (0.2 Å in a flexible network, if its bonds match), and the main spins and their couplings within 15%, in HSE06 or on a mesh if one was run. Spins and tensors are averaged over it, since the supercell and its k-point often have less symmetry than the defect. Where they split like nuclei by more than that, the group found is too low. A shell is the nuclei of one element that lie about as far from the defect's middle and whose principal values match within about 5% of the largest, by symmetry or by chance. Its values are their mean, and its place, neighbours and axis are those of one of them. Only the defect's own atoms, those with the most spin and the most strongly coupled are given, and none that lies nearly as close to the defect's image in the next cell. The values are for one frozen structure, whose spin can be gathered on fewer atoms than ESR finds. A real centre that hops or tunnels between like distortions shows their average, and one on another of the host's sites may differ.", "approximate_point_group": "Cs", "shells": [{"nucleus": "¹⁴N", "count": 1, "role": "the defect's own and the one with the most spin in HSE06", "place_Å": "-1.03 0.00 -0.28", "neighbours": "2 O at 1.36 Å", "spin_on_each_atom": {"HSE06": 0.658, "DD-PBE0": 0.663, "r²SCAN": 0.639, "PBEsol": 0.584}, "spin_in_its_sphere_in_HSE06": {"s": 0.022, "p": 0.483}, "isotropic_a_MHz": {"HSE06": 39.2, "DD-PBE0": 39.9, "r²SCAN": 56.7, "PBEsol": 23.8}, "core's_part_of_a_in_HSE06_MHz": -40.0, "axial_b_MHz": {"HSE06": 40.4, "DD-PBE0": 40.7, "r²SCAN": 40.4, "PBEsol": 35.1}, "principal_values_in_HSE06_MHz": [120, -2.07, -0.37], "axis_of_b_in_HSE06": "0.33 0.00 0.95", "quadrupole_coupling_eQVzz/h_MHz": {"HSE06": 4.61, "DD-PBE0": 4.61, "r²SCAN": 4.64, "PBEsol": 4.54}, "η_in_HSE06": 0.32}, {"nucleus": "⁶⁷Zn", "count": 1, "role": "the defect's own", "place_Å": "0.79 0.00 1.21", "from_the_nearest_atom_with_the_most_spin_Å": 2.35, "neighbours": "3 O at 1.85 to 1.92 Å", "spin_on_each_atom": {"HSE06": 0.02, "DD-PBE0": 0.019, "r²SCAN": 0.022, "PBEsol": 0.029}, "spin_in_its_sphere_in_HSE06": {"s": -0.001, "p": 0.006, "d": 0.011}, "isotropic_a_MHz": {"HSE06": -6.95, "DD-PBE0": -7.05, "r²SCAN": -8.22, "PBEsol": -2.41}, "axial_b_MHz": {"HSE06": 2.72, "DD-PBE0": 2.7, "r²SCAN": 3.02, "PBEsol": 3.34}, "principal_values_in_HSE06_MHz": [-10.5, -8.87, -1.5], "axis_of_b_in_HSE06": "0.65 0.00 0.76", "quadrupole_coupling_eQVzz/h_MHz": {"HSE06": 47.0, "DD-PBE0": 47.2, "r²SCAN": 46.8, "PBEsol": 45.8}, "η_in_HSE06": 0.25}, {"nucleus": "⁶⁹Ga", "count": 2, "place_Å": "-2.66 -1.52 -1.70", "from_the_nearest_atom_with_the_most_spin_Å": 2.64, "neighbours": "4 O at 1.78 to 1.97 Å", "spin_on_each_atom": {"HSE06": 0.011, "DD-PBE0": 0.011, "r²SCAN": 0.012, "PBEsol": 0.015}, "spin_in_its_sphere_in_HSE06": {"s": 0.004, "p": 0.007, "d": 0.004}, "isotropic_a_MHz": {"HSE06": 79.6, "DD-PBE0": 78.3, "r²SCAN": 97.1, "PBEsol": 111}, "axial_b_MHz": {"HSE06": 5.94, "DD-PBE0": 5.9, "r²SCAN": 6.31, "PBEsol": 7.07}, "principal_values_in_HSE06_MHz": [91.5, 74.9, 72.4], "axis_of_b_in_HSE06": "0.35 0.07 0.93", "quadrupole_coupling_eQVzz/h_MHz": {"HSE06": 45.9, "DD-PBE0": 46.1, "r²SCAN": 44.1, "PBEsol": 43.5}, "η_in_HSE06": 0.36}, {"nucleus": "¹⁷O", "count": 2, "place_Å": "-1.79 -1.09 0.02", "from_the_nearest_atom_with_the_most_spin_Å": 1.36, "neighbours": "1 N at 1.36 Å and 2 Ga at 1.97 to 2.25 Å", "spin_on_each_atom": {"HSE06": 0.116, "DD-PBE0": 0.115, "r²SCAN": 0.116, "PBEsol": 0.123}, "spin_in_its_sphere_in_HSE06": {"s": 0.002, "p": 0.085}, "isotropic_a_MHz": {"HSE06": -13.6, "DD-PBE0": -13.8, "r²SCAN": -22.7, "PBEsol": -7.42}, "core's_part_of_a_in_HSE06_MHz": 15.9, "axial_b_MHz": {"HSE06": -22.4, "DD-PBE0": -22.3, "r²SCAN": -21.8, "PBEsol": -21.7}, "principal_values_in_HSE06_MHz": [-58.3, 10.0, 7.52], "axis_of_b_in_HSE06": "0.41 -0.10 0.91", "quadrupole_coupling_eQVzz/h_MHz": {"HSE06": -11.7, "DD-PBE0": -11.7, "r²SCAN": -11.5, "PBEsol": -10.7}, "η_in_HSE06": 0.77}, {"nucleus": "⁶⁹Ga", "count": 1, "place_Å": "-2.64 0.00 1.78", "from_the_nearest_atom_with_the_most_spin_Å": 2.62, "neighbours": "6 O at 1.86 to 2.25 Å", "spin_on_each_atom": {"HSE06": 0.007, "DD-PBE0": 0.007, "r²SCAN": 0.007, "PBEsol": 0.009}, "spin_in_its_sphere_in_HSE06": {"s": 0.002, "p": 0.003, "d": 0.001}, "isotropic_a_MHz": {"HSE06": 42.9, "DD-PBE0": 42.4, "r²SCAN": 48.2, "PBEsol": 55.2}, "axial_b_MHz": {"HSE06": 2.87, "DD-PBE0": 2.86, "r²SCAN": 2.87, "PBEsol": 3.06}, "principal_values_in_HSE06_MHz": [48.7, 40.4, 39.8], "axis_of_b_in_HSE06": "-0.48 0.00 0.88", "quadrupole_coupling_eQVzz/h_MHz": {"HSE06": -35.1, "DD-PBE0": -35.3, "r²SCAN": -34.0, "PBEsol": -33.2}, "η_in_HSE06": 0.97}, {"nucleus": "¹⁷O", "count": 1, "place_Å": "-0.78 0.01 2.31", "from_the_nearest_atom_with_the_most_spin_Å": 2.6, "neighbours": "1 Zn at 1.92 Å and 3 Ga at 1.94 to 2.00 Å", "spin_on_each_atom": {"HSE06": 0.022, "DD-PBE0": 0.022, "r²SCAN": 0.026, "PBEsol": 0.03}, "spin_in_its_sphere_in_HSE06": {"p": 0.019}, "isotropic_a_MHz": {"HSE06": -1.97, "DD-PBE0": -2.0, "r²SCAN": -3.57, "PBEsol": -1.39}, "core's_part_of_a_in_HSE06_MHz": 3.3, "axial_b_MHz": {"HSE06": -4.15, "DD-PBE0": -4.1, "r²SCAN": -4.73, "PBEsol": -5.12}, "principal_values_in_HSE06_MHz": [-10.3, 2.38, 1.98], "axis_of_b_in_HSE06": "-0.69 0.00 0.72", "quadrupole_coupling_eQVzz/h_MHz": {"HSE06": -1.58, "DD-PBE0": -1.57, "r²SCAN": -1.57, "PBEsol": -1.61}, "η_in_HSE06": 0.51}, {"nucleus": "¹⁷O", "count": 1, "place_Å": "-3.64 0.00 -1.83", "from_the_nearest_atom_with_the_most_spin_Å": 3.04, "neighbours": "3 Ga at 1.81 to 1.95 Å", "spin_on_each_atom": {"HSE06": 0.006, "DD-PBE0": 0.005, "r²SCAN": 0.008, "PBEsol": 0.014}, "spin_in_its_sphere_in_HSE06": {"p": 0.005}, "isotropic_a_MHz": {"HSE06": -3.78, "DD-PBE0": -3.67, "r²SCAN": -5.02, "PBEsol": -5.84}, "core's_part_of_a_in_HSE06_MHz": 0.87, "axial_b_MHz": {"HSE06": -1.61, "DD-PBE0": -1.56, "r²SCAN": -1.93, "PBEsol": -2.75}, "principal_values_in_HSE06_MHz": [-7.01, -2.41, -1.92], "axis_of_b_in_HSE06": "0.33 0.00 0.94", "quadrupole_coupling_eQVzz/h_MHz": {"HSE06": 6.68, "DD-PBE0": 6.67, "r²SCAN": 6.51, "PBEsol": 6.5}, "η_in_HSE06": 0.15}, {"nucleus": "¹⁷O", "count": 2, "place_Å": "-3.60 3.03 -1.69", "from_the_nearest_atom_with_the_most_spin_Å": 4.22, "neighbours": "3 Ga at 1.78 to 1.99 Å", "spin_on_each_atom": {"HSE06": 0.005, "DD-PBE0": 0.005, "r²SCAN": 0.006, "PBEsol": 0.008}, "spin_in_its_sphere_in_HSE06": {"p": 0.004}, "isotropic_a_MHz": {"HSE06": -2.35, "DD-PBE0": -2.32, "r²SCAN": -3.08, "PBEsol": -3.07}, "core's_part_of_a_in_HSE06_MHz": 0.72, "axial_b_MHz": {"HSE06": -1.03, "DD-PBE0": -1.01, "r²SCAN": -1.17, "PBEsol": -1.37}, "principal_values_in_HSE06_MHz": [-4.4, -1.33, -1.32], "axis_of_b_in_HSE06": "-0.52 0.70 -0.49", "quadrupole_coupling_eQVzz/h_MHz": {"HSE06": 6.82, "DD-PBE0": 6.8, "r²SCAN": 6.68, "PBEsol": 6.73}, "η_in_HSE06": 0.24}], "agreement_between_methods": {"about": "Each is against HSE06. The overlap is 1 − Σ|s − s′|/Σ(|s| + |s′|) over all atoms, and is 1 where their spins are the same. The counts and the mean are over the shells above that have a principal value of 5 MHz or more in HSE06, and the mean is of the changes' sizes, in the principal value whose axis lies nearest to that of HSE06's largest. DD-PBE0 has nearly HSE06's share of exact exchange in this host, so their agreement is little test.", "DD-PBE0": {"overlap_of_the_atoms'_spins": 1.0, "shells_with_the_same_sign_of_a": "7 of 7", "same_strongest_shell": true, "mean_change_in_the_largest_principal_value_percent": 1}, "r²SCAN": {"overlap_of_the_atoms'_spins": 0.98, "shells_with_the_same_sign_of_a": "7 of 7", "same_strongest_shell": true, "mean_change_in_the_largest_principal_value_percent": 19}, "PBEsol": {"overlap_of_the_atoms'_spins": 0.92, "shells_with_the_same_sign_of_a": "7 of 7", "same_strongest_shell": false, "mean_change_in_the_largest_principal_value_percent": 29}}, "host_crystal": {"space_group": "C2/m", "primitive_cell_Å": ["0.0000 3.0398 0.0000", "-1.3888 0.0000 5.6410", "6.1283 -1.5199 0.0022"], "supercell_matrix": [[-2, -2, -1], [-4, 1, 0], [1, -1, -2]], "nearest_image_Å": 12.6}, "run_times": ["a rough start in PBEsol or PBEsol+U, an HSE06 relaxation, and the couplings in HSE06 and then in the three other methods, in VASP (170 atoms): 23,722 s on 32 vCPUs (AMD EPYC)."]}